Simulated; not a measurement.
{"formula": "HfZr4TiSi4", "space_group": "P4/m", "property": "Bader charges", "method": {"name": "r²SCAN, with Bader's analysis of the density", "program": "our DFT code", "known_error": "In our tests on over 100 crystals, our DFT code's and VASP's mean charges of an element differed by 0.01 e in the median, and by about 0.3 e at most, in perchlorates, where our DFT code's match a calculation with all the electrons."}, "notes": ["A Bader charge is not an oxidation state: in a salt it's usually smaller, and in an alloy it also counts how the atoms share the space.", "Our own script averages the atoms' charges, and gives any maximum of the density on a bond between two like atoms of a non-metal or metalloid to those atoms.", "Electrons between the atoms, as in an electride, count as an atom's unless the density has a maximum there.", "The values leave out spin–orbit coupling.", "The remaining notes are on the crystal's structure and ground state.", "r²SCAN can give a metal moments that are too large, or that the real one lacks, and can choose the wrong order."], "structure": {"cell": {"a": 6.968, "c": 3.737}, "sites": [["Hf", "1a", 0, 0, 0], ["Zr", "4k", 0.1755, 0.3283, 0.5], ["Ti", "1c", 0.5, 0.5, 0], ["Si", "4j", 0.1252, 0.623, 0]], "relaxed_in": "r²SCAN", "starting_structure": "a calculated one, made by putting other elements into a structure from the Materials Project or the Crystallography Open Database and relaxing it with the learned potential PET-OMat"}, "values": {"mean_charges_e": {"Hf": 0.9, "Zr": 1.25, "Ti": 0.89, "Si": -1.69}, "mean_basin_volumes_Å3": {"Hf": 17.7, "Zr": 15.6, "Ti": 14.2, "Si": 21.8}}, "ground_state": {"method": "r²SCAN", "program": "our DFT code", "energy_above_hull_meV_per_atom": 15, "magnetic_order": "antiferromagnetic"}, "run_times": {"this_property": ["Our DFT code, r²SCAN single point with Bader charges (20 atoms, 250 k-points, spin-polarised): 49 s on 16 vCPUs (AMD EPYC)."]}}